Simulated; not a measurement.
{"formula": "WSe2", "space_group": "P6_3/mmc", "property": "point defect", "of": {"defect": "Rh on W's site"}, "method": {"name": "r²SCAN+rVV10 supercell at one k-point, searched from several starting structures in PBEsol, corrected for its size, and set against HSE06's band edges, with the energies of the states that are stable or nearly so from a larger supercell of 114 atoms", "program": "VASP 6.6.1, with our DFT code for the band edges and the permittivity, and pydefect 0.10.1 for the correction", "known_error": "Twenty-nine levels of Ti to Cu, nearly all in tetrahedral semiconductors, were 0.2 eV from measured ones on average, but both in gaps of over 3.5 eV were 0.8 too high; formation energies were 0.5 eV off for Schottky and Frenkel pairs, nearly all in halides, and a like calculation of neutral oxygen vacancies was 0.8 eV off; those tests had no larger supercell and no 4d or 5d guest."}, "notes": ["Charges from +3 to −3 were calculated, in a supercell of 54 atoms whose images lie 9.9 Å apart. There, at one mean-value k-point, away from Γ, VASP relaxed 33 defect structures with PBEsol, and then, with r²SCAN+rVV10, the best at each charge that the defect held. A relaxation stops, often at its first step in the second functional, once it is predicted to gain under 4 meV more in the first or 8 meV in the second, and that gain is counted. One that runs out of steps may have up to 50 meV left. The size correction (after Kumagai and Oba) uses a static permittivity of 6.4 to 14.6 by axis.", "The remaining notes are on the crystal's structure and ground state.", "The gap in r²SCAN+rVV10 is typically 20 to 30% too narrow, by our tests."], "values": {"host_band_gap_eV": 1.5, "stable_charges": [1, 0, -1, -2], "transition_levels": [{"charges": "+1/0", "above_valence_band_eV": 0.57, "below_conduction_band_eV": 0.93}, {"charges": "0/-1", "above_valence_band_eV": 0.77, "below_conduction_band_eV": 0.73}, {"charges": "-1/-2", "above_valence_band_eV": 1.39, "below_conduction_band_eV": 0.11}], "formation_energy_with_fermi_level_at_valence_band_top_eV": {"+3": 2.4, "+2": 2.07, "+1": 2.01, "0": 2.58, "-1": 3.34, "-2": 4.73, "-3": 6.58}, "formation_energy_with_fermi_level_in_mid_gap_eV": 2.58, "growth_for_these_energies": {"favours_the_defect": "most", "chemical_potentials_from_elements_at_0_K_eV": {"Rh": -0.5, "W": -0.77}, "in_equilibrium_with": ["solid RhSe₂ from the Materials Project"]}, "unpaired_electrons": {"+1": 0, "0": null, "-1": 0, "-2": 1}, "capture_of_a_carrier": {"charge_before": -1, "captures": "hole", "zero_phonon_line_eV": 0.77, "relaxation_energy_eV": 0.13, "mean_phonon_energy_meV": 16, "huang_rhys_factor": null, "classical_barrier_to_nonradiative_capture_eV": 0.78, "emission_peak_if_radiative_eV": 0.64, "emission_width_at_300_K_eV": 0.2}}, "structure": {"cell": {"a": 3.3, "c": 13.149}, "sites": [["W", "2c", "1/3", "2/3", 0.25], ["Se", "4f", "1/3", "2/3", 0.6233]], "relaxed_in": "r²SCAN+rVV10", "starting_structure": "a measured one from the Crystallography Open Database"}, "ground_state": {"method": "r²SCAN+rVV10", "program": "our DFT code", "energy_above_hull_meV_per_atom": 0, "magnetic_order": "none"}, "notes_on_the_results": {"notes": ["Aligned by the mean electrostatic potential, HSE06's valence-band top lies 0.18 eV below r²SCAN+rVV10's, and its conduction-band bottom 0.20 eV above r²SCAN+rVV10's, whose gap is 1.12 eV with the supercell's settings. These values leave out spin–orbit coupling, which narrows the ground state's gap by 0.08 eV. Unless it is said below, a deep level stays put while those edges move, so its depth changes by that edge's shift.", "With r²SCAN+rVV10, VASP also relaxed the states that are stable or nearly so in a larger supercell, of 114 atoms whose images lie 14.4 Å apart, and corrected them likewise. That changed their energies by +0.21 eV at +2, +0.25 eV at +1, +0.23 eV at 0, +0.18 eV at −1, +0.11 eV at −2 and +0.31 eV at −3. The results include those changes, while the structures, the relaxation that follows a capture and any other state's energy are the first cell's. Counting from the valence-band top, the first cell alone gave (+1/0) at 0.59 eV; (0/−1) at 0.81 eV; (−1/−2) at 1.46 eV. A still larger cell might move the formation energy by up to as much again, either way.", "At a charge of −1, it has 5 Se at 2.40 to 2.59 Å and 1 W at 2.82 Å, where W had 6 Se at 2.53 Å (of which 1 Se is now 3.34 Å away), and lies 0.6 Å off the site. At a charge of −2, with one unpaired electron and 69% of the atoms' spin on two W and one Rh, it has 5 Se at 2.40 to 2.59 Å and 2 W at 2.82 to 2.86 Å, where W had 6 Se at 2.53 Å (of which 1 Se is now 3.39 Å away), and lies 0.7 Å off the site. At a charge of 0, with one unpaired electron and 62% of the atoms' spin on two W and one Rh, it has 6 Se at 2.46 to 2.51 Å, where W had 6 Se at 2.53 Å. At a charge of +1, it has 6 Se at 2.45 to 2.52 Å, where W had 6 Se at 2.53 Å.", "At a charge of −1 the defect can capture a hole from the valence-band top, which frees 0.77 eV. The atoms then move, by 11.9 amu^½ Å in mass-weighted distance, and give 0.13 eV to phonons, so the emission peaks at 0.64 eV. By the forces that set off that motion, the phonons' mean energy is 16 meV, and so the Huang–Rhys factor is 8.4. That makes the band 0.11 eV wide at half its height in the cold, and 0.20 eV at 300 K. The two states' parabolas cross 0.78 eV up, which is the classical barrier to capture without light. Any error in HSE06's gap passes into these energies. Stiff modes rule the phonons' mean energy, and far softer ones the atoms' motion, so that Huang–Rhys factor can't be trusted. This isn't the light of a transition within Rh's own d or f shells, which wasn't calculated. In our tests in GaN, this method's emission peaks were 0.15 to 0.9 eV too low.", "Where Rh has a partly filled d or f shell, its levels are less sure, since r²SCAN misplaces such a shell. The spin isn't settled, since in the first supercell, with three unpaired electrons the charge of 0 lies only about 0.09 eV higher than with one. That near the conduction-band bottom, and at so high a charge, (−1/−2) may not lie in the gap at all, given the error of the correction for the cell's size.", "At a charge of +3 and −3, where it isn't stable, the last carriers may be the band's own, which only so small a cell holds near the defect. The level (−1/−2) lies inside r²SCAN's own conduction band, and would leave the gap if it moved with that edge to HSE06's. The charge 0 is stable by only 0.10 eV, which is within this method's error, so it may not be stable at all. Each charge's spin was chosen at a k-point that splits degenerate levels, and in PBEsol unless another came close there, so a higher one may be the true one. Only the nearest neighbours are listed, so longer bonds may be left out.", "The functionals r²SCAN+rVV10 and HSE06 agree that this defect can turn positive (a donor level) or negative (an acceptor level), but not on its charges: in r²SCAN+rVV10 it is stable at a charge of +1, 0, −1 and −2; in HSE06 at +1, 0 and −1. A level counts here however deep it is, and needn't dope the crystal. Of the levels that can be compared, (+1/0) differs most: r²SCAN+rVV10 and HSE06 put it 38% and 36% of the way up their gaps, and differ by 2% of the gap. These results aren't independent: the hybrid starts from r²SCAN+rVV10's structures and spins and tries no other charge, and r²SCAN+rVV10 takes HSE06's band edges. The defect wasn't calculated in DD-RSH-CAM.", "Across a series of dopants on W's site in this crystal, r²SCAN+rVV10, HSE06 and DD-RSH-CAM mostly agree on the trend of the levels that all three give as values. Among 15 dopants, 109 pairs of those levels have the same charges and lie at least 5% of the gap apart in some functional, and all three put 108 of these pairs in the same order. That leaves out any level that one of them doesn't settle, on which they may agree less. On whether a dopant can turn positive, negative, both or neither anywhere in the gap, they agree for 13 of the 15 whose stable charges all three give."]}, "run_times": {"this_property": ["Our DFT code, r²SCAN single point, 2 runs (6 atoms): 4 s (363 k-points) and 6 s (98 k-points) on 4 vCPUs.", "Our DFT code, r²SCAN single point with band energies, 3 runs (6 atoms): from 4 s (98 k-points, bands at 27 k-points) to 15 s (243 k-points, bands at 4 k-points) on 4 vCPUs, summing to 28 s.", "Our DFT code, HSE06 single point with band energies (6 atoms, 128 k-points, bands at 3 k-points): 21 s on 16 vCPUs (AMD EPYC).", "Our DFT code, r²SCAN DFPT Γ-point phonons, permittivity and Born charges with their ground state (6 atoms, 128 k-points, further k-points of its own for the field's response): 44 s on 4 vCPUs (AMD EPYC 9R45).", "pydefect, finite-size charge corrections, 42 runs: 2 to 4 s each on 4 vCPUs, summing to 2.0 min.", "Its runs, timed or not, include those on the perfect crystal, and any on an element, but not those behind its hull of competing phases."]}}